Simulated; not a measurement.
{"formula": "Lu3B5O12", "space_group": "Pmna", "property": "point defect", "of": {"defect": "B vacancy", "site": ["B", "8i", 0.2019, 0.4677, 0.8491]}, "method": {"name": "r²SCAN supercell at one k-point, searched from several starting structures in PBEsol, corrected for its size, and set against HSE06's band edges", "program": "VASP 6.6.1, with our DFT code for the band edges and the permittivity, and pydefect 0.10.1 for the correction"}, "notes": ["At a charge of −1 or above, the vacancy's holes can bond the anions around it in many ways. So further starting structures brought those anions together, or moved one towards the empty site. The most promising new structures, if any, were also relaxed in r²SCAN, and count where it finds them clearly lower. A still lower one isn't ruled out.", "The remaining notes are on the crystal's structure and ground state.", "The measured crystal that matches it was made under high pressure, and may be only metastable at normal pressure.", "The gap in r²SCAN is typically 20 to 30% too narrow, by our tests."], "caution": "Some of these results are doubtful; see the notes after them.", "values": {"host_band_gap_eV": 7.17, "stable_charges": [2, 1, -1, -2, -3], "further_charges_may_be_stable": true, "transition_levels": [{"charges": "+2/+1", "above_valence_band_eV": 0.54, "below_conduction_band_eV": 6.63}, {"charges": "+1/-1", "above_valence_band_eV": 1.43, "below_conduction_band_eV": 5.74}, {"charges": "-1/-2", "above_valence_band_eV": 2.07, "below_conduction_band_eV": 5.1}, {"charges": "-2/-3", "above_valence_band_eV": 2.68, "below_conduction_band_eV": 4.49}], "formation_energy_with_fermi_level_at_valence_band_top_eV": {"+3": 3.39, "+2": 3.29, "+1": 3.82, "0": 5.32, "-1": 6.68, "-2": 8.75, "-3": 11.43}, "formation_energy_with_fermi_level_in_mid_gap_eV": 0.68, "growth_for_these_energies": {"favours_the_defect": "most", "chemical_potentials_from_elements_at_0_K_eV": {"B": -4.84}, "in_equilibrium_with": ["O₂ gas at 1000 K and 1 bar", "solid LuBO₃ (structure by analogy)"]}, "opposite_growth": {"chemical_potentials_from_elements_at_0_K_eV": {"B": -0.18}, "in_equilibrium_with": ["solid LuBO₃ (structure by analogy)", "solid B₆O from the Materials Project"], "adds_to_formation_energy_eV": 4.66}, "unpaired_electrons": {"+2": 1, "+1": 0, "-1": 2, "-2": 1, "-3": 0}, "capture_of_a_carrier": {"charge_before": -2, "captures": "electron", "zero_phonon_line_eV": 4.49, "relaxation_energy_eV": 1.02, "mean_phonon_energy_meV": 71, "huang_rhys_factor": 14.3, "classical_barrier_to_nonradiative_capture_eV": 2.94, "emission_peak_if_radiative_eV": 3.47, "emission_width_at_300_K_eV": 0.68}}, "structure": {"cell": {"a": 12.728, "b": 4.573, "c": 12.424}, "sites": [["Lu", "4e", 0.1322, 0, 0], ["Lu", "8i", 0.1354, 0.0028, 0.3064], ["B", "4f", 0.3384, 0.5, 0], ["B", "4h", 0, 0.4575, 0.3736], ["B", "4h", 0, 0.4628, 0.1492], ["B", "8i", 0.2019, 0.4677, 0.8491], ["O", "4g", 0.25, 0.66, 0.25], ["O", "4h", 0, 0.2394, 0.6398], ["O", "4h", 0, 0.242, 0.0697], ["O", "4h", 0, 0.3043, 0.2613], ["O", "8i", 0.0949, 0.3396, 0.855], ["O", "8i", 0.0959, 0.335, 0.4257], ["O", "8i", 0.2041, 0.2215, 0.1517], ["O", "8i", 0.2331, 0.3087, 0.5644]], "relaxed_in": "r²SCAN", "starting_structure": "a measured one from the Crystallography Open Database"}, "ground_state": {"method": "r²SCAN", "program": "our DFT code", "energy_above_hull_meV_per_atom": 0, "magnetic_order": "none"}, "notes_on_the_results": {"notes": ["Charges from +3 to −3 were calculated, in a supercell of 160 atoms whose images lie 9.1 Å apart. There, at one mean-value k-point, away from Γ, VASP relaxed 61 defect structures with PBEsol, and then, with r²SCAN, the best at each charge that the defect held. A relaxation stops, often at its first step in the second functional, once it is predicted to gain under 4 meV more in the first or 8 meV in the second, and that gain is counted. One that runs out of steps may have up to 50 meV left. The size correction (after Kumagai and Oba) uses a static permittivity of 9.6 to 10.1 by axis. Of three sites it is on the one that is lowest at a charge of −3, by 1.64 and 1.67 eV in PBEsol. Its other charges were started only there, and on another site its levels may differ. Of the four sites that B has, only three were calculated.", "Aligned by the mean electrostatic potential, HSE06's valence-band top lies 0.87 eV below r²SCAN's, and its conduction-band bottom 0.42 eV above r²SCAN's, whose gap is 5.88 eV with the supercell's settings. Unless it is said below, a deep level stays put while those edges move, so its depth changes by that edge's shift.", "The level (+1/−1) takes more than one electron at once, but there the charge 0 lies 0.06 eV higher, so near that a negative U isn't shown.", "At a charge of −3, its 4 nearest O (at first 1.42 to 1.54 Å away) move by 0.1 to 0.5 Å outwards. At a charge of −2, with one unpaired electron and 66% of the atoms' spin on one O, its 4 nearest O (at first 1.42 to 1.54 Å away) move by up to 0.5 Å outwards. At a charge of −1, with two unpaired electrons and 68% of the atoms' spin on two O, its 4 nearest O (at first 1.42 to 1.54 Å away) move by up to 0.5 Å outwards. At a charge of +1, one O atom nearby moves 1.3 Å, and then has 2 O at 1.45 Å. At a charge of +2, with one unpaired electron and 47% of the atoms' spin on one O, one O atom nearby moves 1.3 Å, into the empty site, and then has 2 O at 1.42 to 1.46 Å.", "At a charge of +3 it or the atoms near it can rearrange, but the best such structure that was found misses being stable by 0.10 eV where it comes nearest: one O atom nearby moves 1.3 Å, into the empty site, and then has 2 O at 1.42 Å, while one other O atom moves 1.0 Å, and 4 atoms have between them formed 3 O–O bonds of 1.41 to 1.45 Å.", "At a charge of −2 the defect can capture an electron from the conduction-band bottom, which frees 4.49 eV. The atoms then move, by 2.7 amu^½ Å in mass-weighted distance, and give 1.02 eV to phonons, so the emission peaks at 3.47 eV. Of that relaxation, 0.32 eV is the correction for the cell's size, mostly for the ions' polarisation beyond it. The motion and its forces are only those within the cell. By the forces that set off that motion, the phonons' mean energy is 71 meV, and so the Huang–Rhys factor is 14. That makes the band 0.64 eV wide at half its height in the cold, and 0.68 eV at 300 K. The two states' parabolas cross 2.9 eV up, which is the classical barrier to capture without light. Any error in HSE06's gap passes into these energies. Stiff modes rule the phonons' mean energy, so the Huang–Rhys factor is a lower bound. The electron is taken from its band's edge, though by this method it first traps itself in this crystal, by 0.30 eV, which would lower the zero-phonon line by as much. In our tests in GaN, this method's emission peaks were 0.15 to 0.9 eV too low.", "O₂ is taken as no richer than at 1000 K and 1 bar, and all else is at 0 K. With the Fermi level less than 3.36 eV below the conduction-band bottom its energy is below zero, so it would form until it had pushed the Fermi level back.", "The size correction reaches 1.7 eV, so the energy at a charge of −3 is less sure. The level (+2/+1) lies inside r²SCAN's own valence band, and would leave the gap if it moved with that edge to HSE06's. By this method, the last hole at a charge of +2 is bound hardly more deeply, if at all, than one that traps itself in the perfect crystal, which gains 0.96 eV with its self-interaction avoided. So it may belong or pass to the host, and that charge may not be stable. Each charge's spin was chosen at a k-point that splits degenerate levels, and in PBEsol unless another came close there, so a higher one may be the true one. Only the nearest neighbours are listed, so longer bonds may be left out. HSE06 often makes so wide a gap too narrow, by a few tenths of an eV or, in the widest, by over 2 eV, so levels may lie further from one edge or both than is given, and one just inside the true gap may be missed. The edges' error also passes into the formation energies of charged states, and of those with a shallow or localised carrier."], "on_the_method": {"known_error": "This sort of defect wasn't checked systematically, but donors' levels deeper than 0.1 eV were 0.4 eV from measured ones on average, and anion vacancies' 0.6 eV; formation energies were 0.5 eV off for Schottky and Frenkel pairs, nearly all in halides, and a like calculation of neutral oxygen vacancies was 0.8 eV off."}}, "run_times": {"this_property": ["Our DFT code, r²SCAN single point (80 atoms, 12 k-points): 9 s on 16 vCPUs (AMD EPYC).", "Our DFT code, HSE06 single point with band energies (80 atoms, 8 k-points, bands at 2 k-points): 5.3 min on 32 vCPUs (Intel Xeon).", "Our DFT code, r²SCAN single point with band energies (80 atoms, 32 k-points, bands at 4 k-points): 22 s on 16 vCPUs (AMD EPYC).", "Our DFT code, r²SCAN DFPT Γ-point phonons, permittivity and Born charges with their ground state (80 atoms, 12 k-points, further k-points of its own for the field's response): 4.2 min on 16 vCPUs (AMD EPYC).", "pydefect, finite-size charge corrections, 68 runs: 2 to 5 s each on 4 vCPUs, summing to 3.0 min.", "Its runs, timed or not, include those on the perfect crystal, and any on an element, but not those behind its hull of competing phases."]}}